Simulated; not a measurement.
{"formula": "Sc2BiTe", "space_group": "R-3m", "property": "relaxed structure and formation energy", "method": {"name": "r²SCAN+rVV10", "program": "our DFT code"}, "notes": ["A learned potential took the relaxation's first steps, and DFT finished it. No distortion of lower symmetry was looked for, except any that an order of spins or orbitals brings, so the crystal may be unstable against one.", "The values with spin–orbit coupling rest on a further run, with no atom moved. All the others leave it out. In our tests on six compounds, our DFT code and VASP differed by 0.01 eV per atom on average in the coupling's effect on the formation energy.", "The hull is built from a list of measured and predicted phases of these elements, in the same method. Most of those were relaxed by a learned potential and then loosely by DFT, which in a few left the potential's cell as it was.", "In our tests the cohesive energies of 22 transition metals missed by 0.4 eV per atom on average, and a compound carries its elements' errors in proportion.", "Without spin–orbit coupling, which lowers free atoms of Tl, Pb, Bi and Po, the cohesive energy is too high.", "The states at the Fermi level are averaged over about 0.1 eV.", "The formation energy is relative to hcp Sc (ferromagnetic in r²SCAN+rVV10, unlike the real metal; the moments lower that metal by about 40 meV per Sc atom), rhombohedral Bi and trigonal Te."], "values": {"formation_energy_eV_per_atom": -1.088, "energy_above_hull_meV_per_atom": 41, "cohesive_energy_eV_per_atom": 4.46, "band_gap_eV": 0.0, "states_at_fermi_level_per_eV_per_atom": 0.54, "unenhanced_sommerfeld_coefficient_mJ_per_K2_per_mol_of_atoms": 1.28, "density_g_per_cm3": 6.81, "volume_Å3_per_atom": 25.98, "magnetic_order": "none", "formation_energy_with_spin_orbit_eV_per_atom": -1.071, "band_gap_with_spin_orbit_eV": 0.0, "states_at_fermi_level_with_spin_orbit_per_eV_per_atom": 0.55, "dimensions_of_bonding": 3, "is_polar": false, "nearest_neighbours_Å": {"Sc–Bi": 2.95, "Sc–Te": 2.97}, "neighbours": {"Sc": "3 Bi at 2.95 Å and 3 Te at 2.97 Å", "Bi": "6 Sc at 2.95 Å [octahedron]", "Te": "6 Sc at 2.97 Å [TeSc₆ octahedron]"}, "lowest_mixture_of_other_formulas": [{"formula": "Sc6Bi5Te", "space_group": "C2/m", "share_of_atoms": 0.6, "formation_energy_eV_per_atom": -0.947, "structure_is_from": "Alexandria"}, {"formula": "ScTe", "space_group": "P6_3/mmc", "share_of_atoms": 0.4, "formation_energy_eV_per_atom": -1.363, "structure_is_from": "the Materials Project"}], "energy_above_that_mixture_meV_per_atom": 25}, "structure": {"cell": {"a": 4.189, "c": 20.517}, "sites": [["Sc", "6c", 0, 0, 0.2507], ["Bi", "3a", 0, 0, 0], ["Te", "3b", 0, 0, 0.5]], "relaxed_in": "r²SCAN+rVV10", "before_relaxation": {"source": "a calculated one from the Alexandria database", "space_group": "R-3m", "cell": {"a": 4.215, "c": 20.675}, "sites": [["Sc", "6c", 0, 0, 0.2499], ["Bi", "3a", 0, 0, 0], ["Te", "3b", 0, 0, 0.5]]}}, "notes_on_the_results": {"notes": ["Through its 3 Te, Sc shares edges with 3 Sc, and corners with 9 Sc (Sc–Te–Sc 90 to 180°). That count leaves out Bi.", "The crystal lies 41 meV per atom above another structure of this formula, one from OQMD in space group Pbcm. That structure has a formation energy of −1.129 eV per atom and 26.4 Å³ per atom, and is listed with 16 atoms in its primitive cell. On its own mesh of k-points, that structure's gap is zero in r²SCAN+rVV10.", "No lower state came from starting with parallel spins."], "on_the_method": {"known_error": "On compounds with a large volume per atom in our tests, it missed measured formation enthalpies by 0.06 eV per atom and volumes by 1.7% on average. Its competing phases and elements may have used any of our builds. Put on one zero, their energies agreed within 0.13 meV per atom in nine of ten, but about one magnetic run in fifty ended in another state."}}, "run_times": {"relaxation_and_ground_state": ["The learned potential PET-MAD, first guess at the structure, which DFT may not use (4 atoms): 8 s on 4 vCPUs (AMD EPYC).", "Our DFT code, r²SCAN+rVV10 single point, 4 runs (4 atoms): from 6 s (338 k-points, light settings) to 9 s (108 k-points, spin-polarised) on 4 vCPUs (AMD EPYC), summing to 31 s.", "Our DFT code, r²SCAN+rVV10 relaxation (4 atoms, 392 k-points, 5 steps): 13 s on 4 vCPUs (AMD EPYC).", "Our DFT code, r²SCAN+rVV10 relaxation (4 atoms, 2,048 k-points, 4 steps): 10 s on 16 vCPUs (AMD EPYC).", "Our DFT code, r²SCAN+rVV10 single point with band energies (4 atoms, 500 k-points, bands at 213 k-points): 13 s on 4 vCPUs (AMD EPYC).", "Our DFT code, r²SCAN+rVV10 single point with density of states (4 atoms, 1,372 k-points): 14 s on 4 vCPUs (AMD EPYC).", "Our DFT code, r²SCAN+rVV10+SOC single point with density of states (4 atoms, 1,372 k-points): 20 s on 16 vCPUs (AMD EPYC).", "Together these used 13 vCPU-minutes."]}}